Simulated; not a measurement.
{"formula": "Ca2Mg12Au7", "space_group": "P-6", "property": "Bader charges", "method": {"name": "r²SCAN, with Bader's analysis of the density", "program": "our DFT code", "known_error": "In our tests on over 100 crystals, our DFT code's and VASP's mean charges of an element differed by 0.01 e in the median, and by about 0.3 e at most, in perchlorates, where our DFT code's match a calculation with all the electrons."}, "notes": ["Sites are numbered by element in the order of the structure's list, and are given only where an element's atoms differ by 0.05 e or more.", "A Bader charge is not an oxidation state: in a salt it's usually smaller, and in an alloy it also counts how the atoms share the space.", "Our own script averages the atoms' charges, and gives any maximum of the density on a bond between two like atoms of a non-metal or metalloid to those atoms.", "Electrons between the atoms, as in an electride, count as an atom's unless the density has a maximum there.", "The values leave out spin–orbit coupling."], "structure": {"cell": {"a": 11.056, "c": 4.157}, "sites": [["Ca", "1a", 0, 0, 0], ["Ca", "1d", "1/3", "2/3", 0.5], ["Mg", "3j", 0.1004, 0.3867, 0], ["Mg", "3j", 0.3887, 0.2151, 0], ["Mg", "3k", 0.053, 0.7659, 0.5], ["Mg", "3k", 0.5385, 0.1113, 0.5], ["Au", "1e", "2/3", "1/3", 0], ["Au", "3j", 0.0806, 0.6197, 0], ["Au", "3k", 0.2488, 0.0431, 0.5]], "relaxed_in": "r²SCAN", "starting_structure": "a calculated one from the Alexandria database"}, "values": {"mean_charges_e": {"Ca": 1.44, "Mg": 1.49, "Au": -2.96}, "charges_of_unlike_sites_e": {"Au1": -2.82, "Au2": -2.9, "Au3": -3.07}, "mean_basin_volumes_Å3": {"Ca": 15.4, "Mg": 7.3, "Au": 46.0}}, "ground_state": {"method": "r²SCAN", "program": "our DFT code", "energy_above_hull_meV_per_atom": 0, "magnetic_order": "none"}, "run_times": {"this_property": ["Our DFT code, r²SCAN single point with Bader charges (21 atoms, 300 k-points): 40 s on 16 vCPUs (Intel Xeon)."]}}